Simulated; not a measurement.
{"molecule": "Ir(C2H4)2", "what": "The cross section and rate for the ionisation of bis(ethylene)iridium by electrons, with its polarisability, in the gas", "formula": "C4H8Ir", "ligands": {"C2H4": "ethylene"}, "about": "Each species is calculated as one molecule in vacuum, in its lowest form found. Molecules are chosen to fill series, and some have never been made.", "series": ["The ions of M(C2H4)2, in the gas", "The ions of IrL2 (L neutral), in the gas", "The ions of Ir(C2H4)₂₋ₙ(CO)ₙ, in the gas"], "method": {"structure": "The lowest form found of the neutral, a doublet, from starts that the learned potential OrbMol-v2 proposed. It was relaxed in ωB97X-D3(BJ), in PySCF.", "cross_section": "The binary-encounter-Bethe (BEB) model of Kim and Rudd (Phys. Rev. A 50, 3954), a formula with no fitted constant, on the binding and kinetic energies of Hartree–Fock orbitals from PySCF 2.15.1. Those are in def2-TZVP. The level with the largest share (100%) of the orbital that ωB97X-D3(BJ)'s ion lacks is moved to ωB97M-V's vertical ionisation energy, as is any that lies above that, and the others keep Hartree–Fock's energies, which are often too deep. The rates depend strongly on those levels, so they're rougher than the peak. It's the total over all the ions that a collision gives, but leaves out excitation followed by autoionisation. Orbitals of like energies are listed together. Atoms beyond Ne have that basis uncontracted, and SBKJC core potentials, after Huo and Kim (Chem. Phys. Lett. 319, 576). Ionisation from those cores is left out.", "on_G₀W₀'s_levels": "The same sum, on ωB97X-D3(BJ)'s orbitals in that basis, with their binding energies from PySCF's G₀W₀ (density-fitted, by analytic continuation), and with no level moved. Each estimates a band of the photoelectron spectrum, without spin–orbit coupling, though beyond about 20 eV a real band often breaks up into satellites. Levels that DFT puts deeper than 40 eV only keep DFT's energies, and are marked so. A level's make-up is Löwdin's, in the free atoms' orbitals. Each spin has levels of its own, which only roughly stand for the ion's multiplets.", "dipole_and_polarisability": "ωB97M-V without its VV10 term, in PySCF, with all electrons in x2c-TZVPPall and diffuse functions. The polarisability is the electronic part alone, from the dipole in small static fields."}, "checks_against_measurements": ["On 1 measured peak cross section of a transition metal's compound, BEB on Hartree–Fock's levels is off by 0.30 Å² (2.0%), but that is too few to judge. BEB on G₀W₀'s levels is off by 9.7%.", "The rates, and the cross sections away from the peak, aren't checked.", "On 23 measured first photoelectron bands of transition metals' compounds (mostly closed shells), G₀W₀ is off by a mean of 0.25 eV (2.6%) and at most 0.7 eV, which passes the limit of 5% that was set beforehand. Their deeper levels aren't checked.", "On 16 measured polarisabilities (of hydrides, halides, three metallocenes and OsO4), ωB97M-V is off by a mean of 0.31 Å³ (3.6%), which passes the limit of 6% that was set beforehand, as do its trends. It had no case like this one, so this counts as unchecked."], "vertical_ionisation_energy_eV": {"ωB97M-V": 7.42, "PBE0-D3(BJ)": 7.41, "r²SCAN-D4": 7.47, "B2GP-PLYP-D3(BJ)": 7.65, "CCSD(T)": 7.64}, "Hartree–Fock_orbitals_[binding_eV,kinetic_eV,electrons]": [[7.7, 40.6, 1, "moved to the ionisation energy"], [9.1, 43.7, 3], [9.3, 51.5, 1], [9.5, 41.8, 1], [10.7, 52.3, 2], [11.1, 47.4, 1], [11.2, 58.1, 1], [11.4, 37.2, 1], [12.7, 33.8, 1], [13.1, 32.3, 1], [13.8, 28.0, 3], [14.1, 30.3, 1], [15.8, 33.2, 2], [16.7, 32.1, 2], [17.3, 24.9, 4], [21.9, 33.6, 4], [27.9, 39.6, 2], [28.5, 38.0, 2], [63.4, 60.4, 2], [64.8, 59.9, 1], [66.7, 59.8, 3], [112.7, 45.7, 2], [305.7, 435.9, 8]], "BEB_cross_section_Å²": {"8 eV": 0.065, "10 eV": 0.547, "12 eV": 1.62, "15 eV": 3.65, "20 eV": 7.26, "30 eV": 12.4, "50 eV": 16.5, "70 eV": 17.2, "100 eV": 16.7, "200 eV": 13.2, "500 eV": 7.75, "1000 eV": 4.7}, "its_peak": {"eV": 72, "Å²": 17.2}, "BEB_rate_coefficient_for_Maxwellian_electrons_m³_per_s": {"kT = 2 eV": {"value": 8.4e-16, "with_the_methods'_highest_and_lowest_ionisation_energies": [7.9e-16, 8.4e-16]}, "kT = 3 eV": {"value": 5.3e-15, "with_the_methods'_highest_and_lowest_ionisation_energies": [5.1e-15, 5.3e-15]}, "kT = 5 eV": {"value": 2.9e-14, "with_the_methods'_highest_and_lowest_ionisation_energies": [2.8e-14, 2.9e-14]}, "kT = 10 eV": {"value": 1.3e-13, "with_the_methods'_highest_and_lowest_ionisation_energies": [1.3e-13, 1.3e-13]}}, "on_G₀W₀'s_levels": {"G₀W₀_levels_[binding_eV,kinetic_eV,electrons,make-up]": [[7.3, 41.6, 1, "60% Ir 5d, 30% Ir 6s"], [7.8, 54.0, 1, "86% Ir 5d"], [8.1, 42.6, 1, "60% Ir 5d, 29% Ir 6s"], [8.2, 53.4, 1, "81% Ir 5d"], [8.8, 48.3, 2, "68% Ir 5d, 26% C 2p"], [8.9, 58.0, 1, "92% Ir 5d"], [9.3, 49.9, 2, "72% Ir 5d, 22% C 2p"], [10.3, 35.3, 2, "80% C 2p"], [12.1, 32.7, 2, "81% C 2p"], [12.9, 28.8, 4, "50% C 2p, 45% H 1s"], [14.5, 33.7, 2, "71% C 2p, 24% H 1s"], [15.2, 32.4, 2, "57% C 2p, 25% H 1s"], [16.0, 25.3, 4, "65% C 2p, 27% H 1s"], [19.5, 34.6, 4, "36% C 2s, 35% H 1s"], [24.2, 39.9, 3, "64% C 2s, 21% H 1s"], [24.5, 38.7, 1, "60% C 2s"], [58.3, 60.5, 4, "99% Ir 5p", "DFT's"], [59.1, 60.6, 2, "100% Ir 5p", "DFT's"], [101.8, 46.7, 2, "97% Ir 5s", "DFT's"], [279.8, 435.5, 8, "99% C 1s", "DFT's"]], "BEB_cross_section_Å²": {"8 eV": 0.0944, "10 eV": 1.13, "12 eV": 2.66, "15 eV": 5.27, "20 eV": 9.61, "30 eV": 15.4, "50 eV": 19.6, "70 eV": 20.2, "100 eV": 19.3, "200 eV": 15.1, "500 eV": 8.76, "1000 eV": 5.29}, "its_peak": {"eV": 68, "Å²": 20.2}, "BEB_rate_coefficient_for_Maxwellian_electrons_m³_per_s": {"kT = 2 eV": 1.4e-15, "kT = 3 eV": 8e-15, "kT = 5 eV": 3.9e-14, "kT = 10 eV": 1.7e-13}, "agreement": "Its first level, at 7.31 eV, is 2% below ωB97M-V's vertical ionisation energy without its spin–orbit shift. Its peak is 17% above that on Hartree–Fock's levels, and its rate at kT = 3 eV is 51% above theirs."}, "in_ωB97M-V": {"dipole_moment_D": 0.0, "mean_polarisability_Å³": 13.6}, "atoms_in_ωB97X-D3(BJ)_Å": "Ir 0.000 0.000 0.000; C -0.708 1.302 1.513; C 0.030 0.259 2.102; H -1.804 1.292 1.532; H -0.265 2.298 1.385; H -0.479 -0.582 2.589; H 1.059 0.425 2.443; C -0.250 -1.162 -1.754; C 0.928 -0.399 -1.862; H -0.205 -2.228 -1.503; H -1.165 -0.856 -2.276; H 0.949 0.513 -2.470; H 1.909 -0.859 -1.699", "run_times": ["ωB97X-D3(BJ) relaxations of a neutral species, with its vibrations, and its single points in four functionals and with spin–orbit coupling, and its ions at that structure, its Hartree–Fock orbitals and its dipole in small fields, in PySCF (13 atoms): 612 s on 8 vCPUs (AMD EPYC).", "ωB97X-D3(BJ) single points of a neutral and its cation, with the neutral's Hartree–Fock orbitals and G0W0 levels, in PySCF (13 atoms): 81 s on 4 vCPUs (AMD EPYC)."]}